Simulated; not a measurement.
{"formula": "CaRh3Si2", "space_group": "Imma", "property": "electric field gradients and quadrupole couplings", "method": {"name": "r²SCAN", "program": "dft", "known_error": "In our tests on 74 crystals, 83 quadrupole couplings of various elements lay typically 10% from the measured ones, and within 25% four times in five, though small ones can be far off."}, "notes": ["The gradients are for atoms at rest. Vzz is the tensor's principal value of largest size. A coupling is the size of eQVzz/h, for the isotope's tabulated quadrupole moment Q (Stone, IAEA, INDC(NDS)-0833, 2021). A site's number counts its element's sites in the structure's order."], "caution": "Some of these results are doubtful; see the notes after them.", "structure": {"cell": {"a": 7.028, "b": 9.691, "c": 5.592}, "sites": [["Ca", "4e", 0, 0.25, 0.7188], ["Rh", "4c", 0.25, 0.25, 0.25], ["Rh", "8f", 0.2844, 0, 0], ["Si", "8h", 0, 0.0775, 0.198]], "relaxed_in": "r²SCAN", "starting_structure": "a calculated one, made by putting other elements into a structure from the Materials Project or the Crystallography Open Database and relaxing it with the learned potential PET-OMat"}, "values": {"sites": {"Ca": {"Vzz_1e21_V_per_m2": 2.27, "asymmetry": 0.32, "Vzz_axis": "along a", "isotope": "43Ca", "quadrupole_coupling_size_MHz": 2.24, "highest_NQR_line_MHz": 0.474}, "Rh1": {"Vzz_1e21_V_per_m2": 5.4, "asymmetry": 0.22}, "Rh2": {"Vzz_1e21_V_per_m2": 2.92, "asymmetry": 0.2}, "Si": {"Vzz_1e21_V_per_m2": -3.59, "asymmetry": 0.62}}}, "ground_state": {"method": "r²SCAN", "program": "dft", "energy_above_hull_meV_per_atom": 0, "magnetic_order": "none"}, "notes_on_the_results": {"notes": ["At Rh1, Rh2 and Si, a coarser mesh of k-points may change the gradient by up to a quarter, or by 0.04 × 10²¹ V/m² where it is small.", "The remaining notes are on the crystal's structure and ground state.", "Learned potentials relaxed some other structures of this formula and put them higher, and DFT didn't calculate them, so one may still be lower."]}, "run_times": {"this_property": ["r²SCAN single point with electric field gradients, 2 runs (12 atoms): 8 s (576 k-points) and 15 s (1,152 k-points) on 16 vCPUs (AMD EPYC)."]}}